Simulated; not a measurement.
{"series": "Responses to fields and strains: AlN with 12 Ca on cation sites and 12 X on cation sites, in a cell of 48 formula units, stress-free", "what_changes": "the element X", "about": "These values are gathered from the members' own records, and the series may have further members that aren't given here. A pair of members is compared in the methods that have both. The methods disagree on it if two put it in opposite orders, each by more than any stated margin, and it's otherwise too close to tell if one is within that margin. Signs are counted likewise. A percentage is null where the mean size is within the margin. Agreement between methods doesn't show that they're right.", "quantities": [{"quantity": "the wurtzite phase's static permittivity along c", "methods_and_checks": ["DFT, for one domain at 0 K, from structures that the learned potential PET-MAD proposed. Each functional has its own relaxations. Against measurements, the static permittivity of stress-free cells in r²SCAN+rVV10 had errors of −35 to +15% (9 values) in AlN and its alloys."], "members": [{"member": "Ti", "r²SCAN+rVV10": 13.4, "r²SCAN": 13.46, "PBEsol": 14.48, "LDA": 14.26, "HSE06": 13.25}, {"member": "Zr", "r²SCAN+rVV10": 16.28, "r²SCAN": 15.71, "PBEsol": 17.48, "LDA": 18.12, "HSE06": 15.81}, {"member": "Hf", "r²SCAN+rVV10": 14.22, "r²SCAN": 13.94, "PBEsol": 15.21, "LDA": 15.57, "HSE06": 14.26}, {"member": "Si", "r²SCAN+rVV10": 12.37, "r²SCAN": 13.09, "PBEsol": 12.61, "LDA": 12.27, "HSE06": 12.39}, {"member": "Ge", "r²SCAN+rVV10": 11.33, "r²SCAN": 11.38, "PBEsol": 12.12, "LDA": 11.82, "HSE06": 11.1}, {"member": "Sn", "note": "Its own record lists a doubt. In PBEsol and LDA the wurtzite phase's gap is under 0.6 eV, where a functional's error in the gap can weigh heavily on the responses.", "r²SCAN+rVV10": 12.13, "r²SCAN": 12.13, "PBEsol": 13.13, "LDA": 12.79, "HSE06": 11.65}], "agreement": {"margin": 0.05, "all methods": {"on_each_member's_sign": {"agree": 6, "disagree": 0}, "on_each_pair's_order": {"agree": 14, "disagree": 1}}, "r²SCAN against r²SCAN+rVV10": {"on_each_member's_sign": {"agree": 6, "disagree": 0}, "on_each_pair's_order": {"agree": 15, "disagree": 0}, "mean_difference": -0.00333, "mean_absolute_difference_as_percent_of_the_mean_size": 2.1, "mean_absolute_difference_in_changes_between_members_as_percent_of_their_mean_size": 23.5}, "PBEsol against r²SCAN+rVV10": {"on_each_member's_sign": {"agree": 6, "disagree": 0}, "on_each_pair's_order": {"agree": 14, "disagree": 1}, "mean_difference": 0.883, "mean_absolute_difference_as_percent_of_the_mean_size": 6.6, "mean_absolute_difference_in_changes_between_members_as_percent_of_their_mean_size": 17.7}, "LDA against r²SCAN+rVV10": {"on_each_member's_sign": {"agree": 6, "disagree": 0}, "on_each_pair's_order": {"agree": 14, "disagree": 1}, "mean_difference": 0.85, "mean_absolute_difference_as_percent_of_the_mean_size": 6.6, "mean_absolute_difference_in_changes_between_members_as_percent_of_their_mean_size": 38.9}, "HSE06 against r²SCAN+rVV10": {"on_each_member's_sign": {"agree": 6, "disagree": 0}, "on_each_pair's_order": {"agree": 15, "disagree": 0}, "mean_difference": -0.212, "mean_absolute_difference_as_percent_of_the_mean_size": 1.7, "mean_absolute_difference_in_changes_between_members_as_percent_of_their_mean_size": 12.9}}}, {"quantity": "the wurtzite phase's e33, in C/m²", "methods_and_checks": ["DFT, for one domain at 0 K, from structures that the learned potential PET-MAD proposed. Each functional has its own relaxations. Against measurements, the constants e of stress-free cells in r²SCAN+rVV10 had errors of −13 to +24% (14 values) in AlN and its alloys."], "members": [{"member": "Ti", "r²SCAN+rVV10": 1.81, "r²SCAN": 1.73, "PBEsol": 1.94, "LDA": 2.07, "HSE06": 1.73}, {"member": "Zr", "r²SCAN+rVV10": 2.88, "r²SCAN": 2.66, "PBEsol": 3.01, "LDA": 3.29, "HSE06": 2.78}, {"member": "Hf", "r²SCAN+rVV10": 2.58, "r²SCAN": 2.38, "PBEsol": 2.68, "LDA": 3.0, "HSE06": 2.57}, {"member": "Si", "r²SCAN+rVV10": 1.0, "r²SCAN": 0.7, "PBEsol": 1.34, "LDA": 1.44, "HSE06": 0.95}, {"member": "Ge", "r²SCAN+rVV10": 1.36, "r²SCAN": 1.29, "PBEsol": 1.42, "LDA": 1.52, "HSE06": 1.33}, {"member": "Sn", "note": "Its own record lists a doubt. In PBEsol and LDA the wurtzite phase's gap is under 0.6 eV, where a functional's error in the gap can weigh heavily on the responses.", "r²SCAN+rVV10": 1.62, "r²SCAN": 1.54, "PBEsol": 1.62, "LDA": 1.73, "HSE06": 1.54}], "agreement": {"margin": 0.015, "all methods": {"on_each_member's_sign": {"agree": 6, "disagree": 0}, "on_each_pair's_order": {"agree": 15, "disagree": 0}}, "r²SCAN against r²SCAN+rVV10": {"on_each_member's_sign": {"agree": 6, "disagree": 0}, "on_each_pair's_order": {"agree": 15, "disagree": 0}, "mean_difference": -0.158, "mean_absolute_difference_as_percent_of_the_mean_size": 8.4, "mean_absolute_difference_in_changes_between_members_as_percent_of_their_mean_size": 12.8}, "PBEsol against r²SCAN+rVV10": {"on_each_member's_sign": {"agree": 6, "disagree": 0}, "on_each_pair's_order": {"agree": 15, "disagree": 0}, "mean_difference": 0.127, "mean_absolute_difference_as_percent_of_the_mean_size": 6.8, "mean_absolute_difference_in_changes_between_members_as_percent_of_their_mean_size": 14.6}, "LDA against r²SCAN+rVV10": {"on_each_member's_sign": {"agree": 6, "disagree": 0}, "on_each_pair's_order": {"agree": 15, "disagree": 0}, "mean_difference": 0.3, "mean_absolute_difference_as_percent_of_the_mean_size": 16.0, "mean_absolute_difference_in_changes_between_members_as_percent_of_their_mean_size": 19.5}, "HSE06 against r²SCAN+rVV10": {"on_each_member's_sign": {"agree": 6, "disagree": 0}, "on_each_pair's_order": {"agree": 15, "disagree": 0}, "mean_difference": -0.0583, "mean_absolute_difference_as_percent_of_the_mean_size": 3.1, "mean_absolute_difference_in_changes_between_members_as_percent_of_their_mean_size": 4.8}}}, {"quantity": "the wurtzite phase's d33 with its plane clamped, in pm/V", "methods_and_checks": ["DFT, for one domain at 0 K, from structures that the learned potential PET-MAD proposed. Each functional has its own relaxations. Against measurements, the constants d of stress-free cells in r²SCAN+rVV10 had errors of −22 to +28% (9 values) in AlN and its alloys."], "members": [{"member": "Ti", "r²SCAN+rVV10": 9.24, "r²SCAN": 8.77, "PBEsol": 10.95, "LDA": 11.46, "HSE06": 8.77}, {"member": "Zr", "r²SCAN+rVV10": 20.49, "r²SCAN": 18.27, "PBEsol": 23.91, "LDA": 25.89, "HSE06": 19.74}, {"member": "Hf", "r²SCAN+rVV10": 17.38, "r²SCAN": 15.23, "PBEsol": 19.96, "LDA": 22.79, "HSE06": 17.52}, {"member": "Si", "r²SCAN+rVV10": 3.78, "r²SCAN": 2.78, "PBEsol": 5.39, "LDA": 5.48, "HSE06": 3.66}, {"member": "Ge", "r²SCAN+rVV10": 5.39, "r²SCAN": 5.16, "PBEsol": 6.07, "LDA": 6.22, "HSE06": 5.21}, {"member": "Sn", "note": "Its own record lists a doubt. In PBEsol and LDA the wurtzite phase's gap is under 0.6 eV, where a functional's error in the gap can weigh heavily on the responses.", "r²SCAN+rVV10": 7.48, "r²SCAN": 7.07, "PBEsol": 7.92, "LDA": 8.11, "HSE06": 6.93}], "agreement": {"margin": 0.05, "all methods": {"on_each_member's_sign": {"agree": 6, "disagree": 0}, "on_each_pair's_order": {"agree": 15, "disagree": 0}}, "r²SCAN against r²SCAN+rVV10": {"on_each_member's_sign": {"agree": 6, "disagree": 0}, "on_each_pair's_order": {"agree": 15, "disagree": 0}, "mean_difference": -1.08, "mean_absolute_difference_as_percent_of_the_mean_size": 10.2, "mean_absolute_difference_in_changes_between_members_as_percent_of_their_mean_size": 12.9}, "PBEsol against r²SCAN+rVV10": {"on_each_member's_sign": {"agree": 6, "disagree": 0}, "on_each_pair's_order": {"agree": 15, "disagree": 0}, "mean_difference": 1.74, "mean_absolute_difference_as_percent_of_the_mean_size": 16.4, "mean_absolute_difference_in_changes_between_members_as_percent_of_their_mean_size": 17.1}, "LDA against r²SCAN+rVV10": {"on_each_member's_sign": {"agree": 6, "disagree": 0}, "on_each_pair's_order": {"agree": 15, "disagree": 0}, "mean_difference": 2.7, "mean_absolute_difference_as_percent_of_the_mean_size": 25.4, "mean_absolute_difference_in_changes_between_members_as_percent_of_their_mean_size": 31.4}, "HSE06 against r²SCAN+rVV10": {"on_each_member's_sign": {"agree": 6, "disagree": 0}, "on_each_pair's_order": {"agree": 15, "disagree": 0}, "mean_difference": -0.322, "mean_absolute_difference_as_percent_of_the_mean_size": 3.5, "mean_absolute_difference_in_changes_between_members_as_percent_of_their_mean_size": 5.0}}}, {"quantity": "the wurtzite phase's thickness coupling kt², in %", "methods_and_checks": ["DFT, for one domain at 0 K, from structures that the learned potential PET-MAD proposed. Each functional has its own relaxations. Against measurements, the coupling of stress-free cells in r²SCAN+rVV10 had errors of −4 to +94% (7 values) in AlN and its alloys."], "members": [{"member": "Ti", "r²SCAN+rVV10": 12.3, "r²SCAN": 11.3, "PBEsol": 14.2, "LDA": 15.8, "HSE06": 11.5}, {"member": "Zr", "r²SCAN+rVV10": 29.0, "r²SCAN": 25.9, "PBEsol": 31.7, "LDA": 34.7, "HSE06": 28.2}, {"member": "Hf", "r²SCAN+rVV10": 26.3, "r²SCAN": 22.7, "PBEsol": 28.5, "LDA": 33.1, "HSE06": 26.3}, {"member": "Si", "r²SCAN+rVV10": 3.3, "r²SCAN": 1.7, "PBEsol": 6.1, "LDA": 6.8, "HSE06": 3.1}, {"member": "Ge", "r²SCAN+rVV10": 6.8, "r²SCAN": 6.2, "PBEsol": 7.4, "LDA": 8.3, "HSE06": 6.6}, {"member": "Sn", "note": "Its own record lists a doubt. In PBEsol and LDA the wurtzite phase's gap is under 0.6 eV, where a functional's error in the gap can weigh heavily on the responses.", "r²SCAN+rVV10": 10.2, "r²SCAN": 9.2, "PBEsol": 9.9, "LDA": 11.0, "HSE06": 9.4}], "agreement": {"margin": 0.15, "all methods": {"on_each_member's_sign": {"agree": 6, "disagree": 0}, "on_each_pair's_order": {"agree": 15, "disagree": 0}}, "r²SCAN against r²SCAN+rVV10": {"on_each_member's_sign": {"agree": 6, "disagree": 0}, "on_each_pair's_order": {"agree": 15, "disagree": 0}, "mean_difference": -1.82, "mean_absolute_difference_as_percent_of_the_mean_size": 12.4, "mean_absolute_difference_in_changes_between_members_as_percent_of_their_mean_size": 11.6}, "PBEsol against r²SCAN+rVV10": {"on_each_member's_sign": {"agree": 6, "disagree": 0}, "on_each_pair's_order": {"agree": 15, "disagree": 0}, "mean_difference": 1.65, "mean_absolute_difference_as_percent_of_the_mean_size": 11.9, "mean_absolute_difference_in_changes_between_members_as_percent_of_their_mean_size": 11.7}, "LDA against r²SCAN+rVV10": {"on_each_member's_sign": {"agree": 6, "disagree": 0}, "on_each_pair's_order": {"agree": 15, "disagree": 0}, "mean_difference": 3.63, "mean_absolute_difference_as_percent_of_the_mean_size": 24.8, "mean_absolute_difference_in_changes_between_members_as_percent_of_their_mean_size": 22.5}, "HSE06 against r²SCAN+rVV10": {"on_each_member's_sign": {"agree": 6, "disagree": 0}, "on_each_pair's_order": {"agree": 15, "disagree": 0}, "mean_difference": -0.467, "mean_absolute_difference_as_percent_of_the_mean_size": 3.2, "mean_absolute_difference_in_changes_between_members_as_percent_of_their_mean_size": 3.4}}}, {"quantity": "the wurtzite phase's C33, in GPa", "methods_and_checks": ["DFT, for one domain at 0 K, from structures that the learned potential PET-MAD proposed. Each functional has its own relaxations. Against measurements, the stiffness of stress-free cells in r²SCAN+rVV10 had errors of −16 to +14% (19 values) in AlN and its alloys."], "members": [{"member": "Ti", "r²SCAN+rVV10": 195.0, "r²SCAN": 197.0, "PBEsol": 177.0, "LDA": 181.0, "HSE06": 198.0}, {"member": "Zr", "r²SCAN+rVV10": 140.0, "r²SCAN": 145.0, "PBEsol": 126.0, "LDA": 127.0, "HSE06": 141.0}, {"member": "Hf", "r²SCAN+rVV10": 149.0, "r²SCAN": 156.0, "PBEsol": 134.0, "LDA": 132.0, "HSE06": 147.0}, {"member": "Si", "r²SCAN+rVV10": 263.0, "r²SCAN": 252.0, "PBEsol": 249.0, "LDA": 262.0, "HSE06": 259.0}, {"member": "Ge", "r²SCAN+rVV10": 252.0, "r²SCAN": 251.0, "PBEsol": 233.0, "LDA": 244.0, "HSE06": 254.0}, {"member": "Sn", "note": "Its own record lists a doubt. In PBEsol and LDA the wurtzite phase's gap is under 0.6 eV, where a functional's error in the gap can weigh heavily on the responses.", "r²SCAN+rVV10": 217.0, "r²SCAN": 217.0, "PBEsol": 204.0, "LDA": 213.0, "HSE06": 222.0}], "agreement": {"margin": 1.5, "all methods": {"on_each_member's_sign": {"agree": 6, "disagree": 0}, "on_each_pair's_order": {"agree": 14, "disagree": 0, "too_close_to_tell": 1}}, "r²SCAN against r²SCAN+rVV10": {"on_each_member's_sign": {"agree": 6, "disagree": 0}, "on_each_pair's_order": {"agree": 14, "disagree": 0, "too_close_to_tell": 1}, "mean_difference": 0.333, "mean_absolute_difference_as_percent_of_the_mean_size": 2.1, "mean_absolute_difference_in_changes_between_members_as_percent_of_their_mean_size": 11.6}, "PBEsol against r²SCAN+rVV10": {"on_each_member's_sign": {"agree": 6, "disagree": 0}, "on_each_pair's_order": {"agree": 15, "disagree": 0}, "mean_difference": -15.5, "mean_absolute_difference_as_percent_of_the_mean_size": 7.6, "mean_absolute_difference_in_changes_between_members_as_percent_of_their_mean_size": 4.5}, "LDA against r²SCAN+rVV10": {"on_each_member's_sign": {"agree": 6, "disagree": 0}, "on_each_pair's_order": {"agree": 15, "disagree": 0}, "mean_difference": -9.5, "mean_absolute_difference_as_percent_of_the_mean_size": 4.7, "mean_absolute_difference_in_changes_between_members_as_percent_of_their_mean_size": 12.2}, "HSE06 against r²SCAN+rVV10": {"on_each_member's_sign": {"agree": 6, "disagree": 0}, "on_each_pair's_order": {"agree": 15, "disagree": 0}, "mean_difference": 0.833, "mean_absolute_difference_as_percent_of_the_mean_size": 1.4, "mean_absolute_difference_in_changes_between_members_as_percent_of_their_mean_size": 6.4}}}]}